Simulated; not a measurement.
{"formula": "Cu2OF2", "space_group": "Fddd", "property": "magnetic ordering temperature, exchange couplings and magnons", "method": {"name": "r²SCAN+U (U = 3 eV on Cu) fit to collinear orders' energies, with a classical Monte Carlo", "program": "The DFT code and UppASD 6.0.2", "known_error": "Our tests had too few crystals with such spins to give its error."}, "notes": ["The couplings are from the energies of collinear orders, with the relaxed crystal held. 23 runs were made, in cells of up to 40 atoms. The k-meshes have 16 to 32 points.", "Without a U, this fit gave KCuF₃ five times its measured temperature, so with spins on Cu its temperatures may be far too high.", "The Curie–Weiss temperature is much rougher than an ordering temperature, and can have the wrong sign where couplings compete.", "A coupling's neighbours are the number of such pairs that an atom of its first site has, on average.", "With the same couplings, quantum spins S would have mean-field and Curie–Weiss temperatures (S + 1)/S times as large as these classical ones.", "With a U the couplings and magnons may still be too strong. Classical spins order too low, which can hide that in the temperature.", "The remaining notes are on the crystal's structure and ground state.", "In our tests on five chlorides and bromides, the gap in r²SCAN with a U was up to 1.5 eV too narrow. We have tested no fluoride, whose gap may be several eV too narrow.", "r²SCAN+U can choose the wrong magnetic order, or give one to a crystal that really has none.", "With a U, an order of the d orbitals can distort a crystal far more than it really does."], "caution": "Some of these results are doubtful; see the notes after them.", "structure": {"origin_choice": 2, "cell": {"a": 5.976, "b": 9.576, "c": 10.151}, "sites": [["Cu", "16c", 0, 0, 0], ["O", "8a", 0.125, 0.125, 0.125], ["F", "16g", 0.125, 0.125, 0.3807]], "relaxed_in": "r²SCAN+U (U = 3 eV on Cu)", "starting_structure": "a calculated one from the Materials Project"}, "values": {"neel_temperature_K": 46, "mean_field_temperature_K": 79, "curie_weiss_temperature_K": -24, "model_keeps_the_order": true, "magnon_bandwidth_meV": 52, "fastest_magnon_speed_km_per_s": 20, "mean_spins_with_what_they_induce_μB": {"Cu": 1.0}, "chief_couplings": [{"pair": "Cu–Cu", "distance_Å": 2.82, "neighbours": 2, "spins": "half opposed", "J_meV": 3.15}, {"pair": "Cu–Cu", "distance_Å": 2.94, "neighbours": 2, "spins": "half opposed", "J_meV": 2.72}, {"pair": "Cu–Cu", "distance_Å": 3.49, "neighbours": 2, "spins": "opposed", "J_meV": -7.25}, {"pair": "Cu–Cu", "distance_Å": 4.59, "neighbours": 4, "spins": "parallel", "J_meV": 0.23}, {"pair": "Cu–Cu", "distance_Å": 5.62, "neighbours": 4, "spins": "half opposed", "J_meV": 0.04}, {"pair": "Cu–Cu", "distance_Å": 5.64, "neighbours": 2, "spins": "opposed", "J_meV": -2.2}, {"pair": "Cu–Cu", "distance_Å": 5.81, "neighbours": 4, "spins": "half opposed", "J_meV": -0.03}, {"pair": "Cu–Cu", "distance_Å": 5.89, "neighbours": 2, "spins": "opposed", "J_meV": -0.17}, {"pair": "Cu–Cu", "distance_Å": 6.98, "neighbours": 2, "spins": "parallel", "J_meV": 0.14}]}, "ground_state": {"method": "r²SCAN+U", "program": "dft", "energy_above_hull_meV_per_atom": 70, "magnetic_order": "antiferromagnetic"}, "notes_on_the_results": {"notes": ["They are fitted to E = −Σ J e·e over pairs of unit vectors, so a positive J favours parallel spins. There are 16 couplings, out to 7.0 Å, which take in those of longer bonds. Of the couplings, 7 are too small to tell from none, and taken as none. The fit misses the energies by 0.07 meV per spin, where those energies span 25 meV per spin.", "All of one atom's couplings add up to: Cu +20.4 meV. In such a sum each counts as positive where it favours this order. In the model, parallel spins lie 13 meV per spin above this order, with the structure held.", "This order isn't quite stable in the model, but cooling it in UppASD finds nothing that is lower by a thousandth of its energy.", "The magnons are from linear spin-wave theory without anisotropy. The lowest branch's long waves travel at up to 15 km/s. Another branch, with little or no gap, reaches 20 km/s, by the same theory in our own scripts. The second is taken as the magnons' speed.", "The remaining notes are on the crystal's structure and ground state.", "The crystal's relaxation began in space group I4_1/amd with 10 atoms in the primitive cell, and didn't keep that symmetry.", "The crystal lies 70 meV per atom above another structure of this formula, one from our own calculations in space group C2/c.", "Against the structure on which the magnetic orders were first compared, the lowest one's relaxation strains the crystal by up to 28.9%."]}, "run_times": {"this_property": ["r²SCAN+U single point, 6 runs (20 atoms, 32 k-points, spin-polarised): 28 to 63 s each on 4 vCPUs (Intel Xeon), summing to 4.6 min.", "r²SCAN+U single point, 17 runs (40 atoms, 16 k-points, spin-polarised): 17 to 64 s each on 16 vCPUs (Intel Xeon), summing to 9.4 min.", "UppASD, classical Heisenberg Monte Carlo temperature scan with the model's ground state and spin waves (8 spins and 96 couplings per cell, supercells of some thousands of spins): 15 s on 16 vCPUs (Intel Xeon).", "Together these used 2.9 vCPU-hours."]}}